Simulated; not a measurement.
{"formula": "SrCa", "space_group": "P4/nmm", "property": "electric field gradients and quadrupole couplings", "method": {"name": "r²SCAN", "program": "dft", "known_error": "In our tests on 74 crystals, none a known magnet or with a U, 83 quadrupole couplings lay typically 10% from the measured ones, but small ones can be far off, and in four salts with nearly degenerate d orbitals Fe's Mössbauer splittings were mostly 1.6 to 3 times too large."}, "notes": ["The gradients are for atoms at rest. Vzz is the tensor's principal value of largest size. A coupling is the size of eQVzz/h, for the isotope's tabulated quadrupole moment Q (Stone, IAEA, INDC(NDS)-0833, 2021).", "The gradients are those of the magnetic state, whose order, uneven filling of the orbitals or slight distortion can give a site a gradient or an asymmetry that the structure's symmetry forbids. Where it makes a site's atoms differ, the largest is given. An NQR line leaves out the hyperfine field of that order, which would split it."], "caution": "Some of these results are doubtful; see the notes after them.", "values": {"sites": {"Sr": {"Vzz_1e21_V_per_m2": -0.85, "asymmetry": 0.0, "isotope": "87Sr", "quadrupole_coupling_size_MHz": 6.25, "highest_NQR_line_MHz": 1.04}, "Ca": {"Vzz_1e21_V_per_m2": 0.21, "asymmetry": 0.0, "Vzz_axis": "along c", "isotope": "43Ca", "quadrupole_coupling_size_MHz": 0.204, "highest_NQR_line_MHz": 0.044}}}, "structure": {"origin_choice": 2, "cell": {"a": 4.183, "c": 11.364}, "sites": [["Sr", "2c", 0.25, 0.25, 0.1394], ["Ca", "2c", 0.25, 0.25, 0.6106]], "relaxed_in": "r²SCAN", "starting_structure": "a calculated one from the Alexandria database"}, "ground_state": {"method": "r²SCAN", "program": "dft", "energy_above_hull_meV_per_atom": 23, "magnetic_order": "ferromagnetic", "kind_of_order_is_decided_in_this_method": false}, "notes_on_the_results": {"notes": ["At Sr, a coarser mesh of k-points may change the gradient by up to a quarter, or by 0.04 × 10²¹ V/m² where it is small.", "The remaining notes are on the crystal's structure and ground state.", "The magnetic order is undecided, since the lowest states are too close to rank with confidence. DFT often gives a metal weak moments that the real one lacks, so this one's may not be real."]}, "run_times": {"this_property": ["r²SCAN single point with electric field gradients, 2 runs (4 atoms, spin-polarised): 33 s (1,960 k-points) and 72 s (5,054 k-points) on 16 vCPUs (AMD EPYC)."]}}